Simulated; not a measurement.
{"formula": "Mg2Ni3Rh", "space_group": "R-3m", "property": "surface energy and work function", "of": {"face": "(0 1 -1 2)", "termination": "half a plane of Ni, with Mg at 0.87 Å beneath it as cut"}, "method": {"name": "r²SCAN on a slab", "program": "dft", "known_error": "In our r²SCAN tests on four faces of Fe and Ni, work functions were 0.25 to 1.0 eV too low, and Fe's mean surface energy matched measurement; other magnets' are untested."}, "notes": ["The slab was started in the crystal's magnetic order, and no other was tried at the face.", "The surface stress is rough: in our test on one face of a metal, it went from 0.8 to 1.9 N/m with the mesh and the thickness.", "The cut leaves half of one plane on each side, and a face that ends in a whole plane can have very different values.", "The slab is bare and stoichiometric. A learned potential (PET-OMat) chose its cut and starting positions, from which r²SCAN relaxed it. A reconstruction may have been missed, and no other thickness was tried."], "caution": "The crystal's structure or ground state is in some doubt; see the notes after the results.", "structure": {"cell": {"a": 4.774, "c": 12.324}, "sites": [["Mg", "6c", 0, 0, 0.3762], ["Ni", "9d", 0.5, 0, 0.5], ["Rh", "3a", 0, 0, 0]], "relaxed_in": "r²SCAN", "starting_structure": "a calculated one from the Alexandria database", "slab": {"atoms": 36, "thickness_A": 10.3, "surface_cell": {"a": 4.77, "b": 9.89, "gamma": 90.0}}}, "values": {"surface_energy_J_per_m2": 1.79, "work_function_eV": 4.12, "tensile_surface_stress_averaged_over_directions_N_per_m": 1.5, "outer_atoms_move_out_from_slab_middle_A": {"Ni": -0.12}}, "ground_state": {"method": "r²SCAN", "program": "dft", "energy_above_hull_meV_per_atom": 29, "magnetic_order": "ferromagnetic", "kind_of_order_is_decided_in_this_method": false}, "notes_on_the_results": {"notes": ["The cut breaks 33.9 Mg–Ni (2.83 to 2.93 Å), 8.5 Mg–Mg (2.95 Å), 8.5 Mg–Rh (2.81 Å), 8.5 Ni–Ni (2.39 Å) and 8.5 Ni–Rh (2.47 Å) bonds per nm², for the two new faces together.", "Another cut of this face gives 1.8 J/m², as the mean of its two sides.", "The remaining notes are on the crystal's structure and ground state.", "The crystal lies 29 meV per atom above another structure of this formula, one built by analogy with a form of Mg₂Ni₃Al, in space group P6_3/mmc.", "The magnetic order is undecided, since the lowest states are too close to rank with confidence. DFT often gives a metal weak moments that the real one lacks, so this one's may not be real."]}, "run_times": {"this_property": ["The learned potential PET-OMat, first guess at the structure, which DFT may not use (6 atoms): 8 s on 4 vCPUs (AMD EPYC).", "The learned potential PET-OMat, screening and relaxations of candidate slabs, 4 runs (at most 96 atoms): from 35 s (1 face) to 3.0 min (12 faces) on 16 vCPUs, summing to 5.0 min.", "r²SCAN relaxation in a fixed cell, 6 runs (spin-polarised, cell with vacuum, 4 steps): from 20 s (18 atoms, 64 k-points) to 2.2 min (36 atoms, 40 k-points) on 16 vCPUs, summing to 8.1 min.", "r²SCAN single point, 18 runs (spin-polarised): from 29 s (6 atoms, 2,304 k-points) to 2.5 min (36 atoms, 84 k-points, cell with vacuum) on 16 vCPUs (AMD EPYC), summing to 23 min.", "Together these used 9.7 vCPU-hours.", "These runs were for 6 cuts of its faces together."]}}